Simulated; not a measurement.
{"formula": "Sr2Pt4ZnSb3", "space_group": "P-4m2", "property": "optical response and colour of a metal", "method": {"name": "r²SCAN", "program": "dft", "known_error": "In our tests on 21 metals, its reflectance near 633 nm missed the measured one by 4 percentage points in the median, but by 19 to 28 in copper, TiN and AuAl₂, and in an earlier test by 38 in VN."}, "notes": ["The spectrum is that of independent particles, without local fields or spin–orbit coupling. The free electrons' damping isn't calculated, but taken as 0.1 eV. The transitions between bands are smeared by 0.1 eV, and their lifetimes, which would smooth peaks and dips, are left out.", "A reflectance is a flat surface's at normal incidence, and the colour is that of its mirror reflection in daylight. They and ε are means over polarisations. The film is free-standing and has that mean ε, and the sunlight is AM1.5G. The sphere is far smaller than the wavelength, and a value for a range is a mean over photon energy. The dip is the lowest clear local minimum from 390 to 750 nm, and its place is only rough.", "The lowest plasmon is taken as the first energy at which ε₁ rises through zero with an ε₂ under 2, or under 5 if that zero is sharp. The strongest peak of energy loss can lie far higher. Over 8 eV ε₁ often grazes zero, so the plasmon can be many eV wide, and another zero could have counted. Its energy hasn't been tested against measurement."], "structure": {"cell": {"a": 4.625, "c": 10.45}, "sites": [["Sr", "2g", 0, 0.5, 0.2496], ["Pt", "1a", 0, 0, 0], ["Pt", "1b", 0.5, 0.5, 0], ["Pt", "2g", 0, 0.5, 0.6184], ["Zn", "1c", 0.5, 0.5, 0.5], ["Sb", "1d", 0, 0, 0.5], ["Sb", "2g", 0, 0.5, 0.8701]], "relaxed_in": "r²SCAN", "starting_structure": "a calculated one from the Alexandria database"}, "values": {"unscreened_plasma_energy_of_free_electrons_eV": 4.31, "least_unscreened_plasma_energy_over_polarisations_eV": 3.57, "polarisation_of_plasmon_and_onset": "across c", "lowest_plasmon_eV": 13.34, "interband_onset_eV": null, "reflectance_percent": {"450 nm": 47, "550 nm": 51, "633 nm": 51, "650 nm": 51}, "permittivity_at_633_nm": {"ε1": -1.3, "ε2": 12}, "dip_in_reflectance": {"wavelength_nm": 410, "reflectance_percent": 34}, "interband_ε2": {"0.5 eV": 48, "0.75 eV": 21, "1 eV": 17, "1.25 eV": 18, "1.5 eV": 19, "2 eV": 12, "3 eV": 7.4, "5 eV": 6.4}, "plasmonic_quality_−ε1/ε2_at_633_nm": 0.11, "colour_CIELAB": {"L*": 77, "a*": -2, "b*": 5, "C*": 5}, "sunlight_absorbed_by_an_opaque_piece_percent": 44, "daylight_through_a_10_nm_film_percent": 34, "width_of_hyperbolic_range_eV": 0.0, "absorption_of_a_small_sphere_in_water_um2_per_um3": {"400 to 700 nm": 24, "700 to 1350 nm": 7.8}, "mean_interband_ε2_from_800_to_2500_nm": 21}, "ground_state": {"method": "r²SCAN", "program": "dft", "energy_above_hull_meV_per_atom": 15, "magnetic_order": "none"}, "notes_on_the_results": {"notes": ["The free electrons' plasma energy is 4.31 eV (4.6 across c and 3.6 along c). The plasmon is given for light polarised across c, where the crystal conducts best. That polarisation's ε₁ first rises through zero at 1.34 eV, but with an ε₂ of 16 that is too damped to count as a plasmon. The lowest zero that is sharp, or has little loss, is the plasmon at 13.34 eV. By axis, the lowest plasmons are: none under 8 eV (a zero at 1.34 eV is too damped) across c and 2.86 eV along c.", "For light polarised across c, the ε₂ of the transitions between bands is already over 1 at 0.3 eV, the lowest energy that is looked at, so no onset is given. A clear window, in which it stays under 1 just above the plasmon, is looked for only where the plasmon lies under 5 eV.", "At 633 nm, by axis, ε is 3.1 + 13i across c and −10 + 11i along c. Depending on the polarisation, it reflects 43% across c and 67% along c, a contrast of 25 points by the unrounded values.", "Between 0.5 and 5 eV, a small sphere of it in water absorbs with its most prominent peak at 2.76 eV, where its cross-section for each volume is 37 μm² per μm³ and ε is −1.3 + 3.7i for the polarisation that absorbs most. By 5 eV that cross-section has risen further, to 51. The sphere's plasmon needs ε₁ near −3.5 and a small ε₂.", "From 3.13 eV to 4.03 eV, ε₁ is negative for one polarisation and positive for another, and that is the widest of several such stretches. But to count as hyperbolic it has to be larger in size than ε₂ in both, and no such range is 0.05 eV wide. Within that stretch it comes nearest at 3.44 eV, where ε is −2.1 + 8.5i across c and 3.0 + 6.3i along c."]}, "run_times": {"this_property": ["r²SCAN single point with independent-particle optics (10 atoms, 294 k-points, 147-point k-mesh for the optics, 171 bands, k·p interpolation between the k-points): 2.3 min on 4 vCPUs (AMD EPYC)."]}}